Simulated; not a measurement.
{"formula": "Ti4CN3", "space_group": "P2/c", "property": "phonon-limited electrical resistivity", "method": {"name": "Harmonic phonons and their coupling to the electrons by linear response in PBEsol, without spin–orbit coupling, and then the Boltzmann equation, whose result our own script scales to the converged plasma energy", "program": "dft", "known_error": "In our tests on 16 compounds, which were without spin–orbit coupling, it gave 0.45 to 1.6 times the measured resistivities, and typically 0.75 times."}, "notes": ["The mesh of phonons stands for a supercell 12 Å wide. The electrons' smearing of 0.4 eV, with which the phonons were calculated, can hide a weak charge-density wave. For the sums over the Fermi surface, the phonons and their coupling were interpolated onto a much denser mesh.", "The resistivity that is given without an axis is the inverse of the conductivity's mean over directions, the mean free path is a mean too, and the plasma energy a root mean square.", "In our tests on 19 superconductors, which were without spin–orbit coupling, λ in PBEsol missed the value inferred from experiment by a factor of 1.4 on average.", "It's in PBEsol since the DFT code's linear response in r²SCAN, as we've set it up, could have outlasted the time that we give a run."], "caution": "Some of these results are doubtful; see the notes after them.", "structure": {"cell": {"a": 5.219, "b": 6.016, "c": 5.211, "beta": 109.49}, "sites": [["Ti", "4g", 0.244, 0.1228, 0.0018], ["Ti", "4g", 0.2511, 0.3716, 0.4928], ["C", "2e", 0, 0.1259, 0.25], ["N", "2e", 0, 0.623, 0.25], ["N", "2f", 0.5, 0.3764, 0.25], ["N", "2f", 0.5, 0.8731, 0.25]], "relaxed_in": "r²SCAN", "starting_structure": "a calculated one from the Alexandria database"}, "values": {"resistivity_300K_microohm_cm": 18, "principal_resistivity_300K_microohm_cm": [14, 16, 26], "directions_of_principal_resistivity": ["at 49° to c", "along b", "at 30° to a"], "resistivity_rise_300K_percent_per_K": 0.48, "resistivity_77K_microohm_cm": 0.86, "resistivity_of_8nm_wire_along_best_of_three_axes_300K_microohm_cm": 29, "current_weighted_mean_free_path_300K_nm": 5.7, "drude_lifetime_300K_fs": 9.1, "electronic_thermal_conductivity_by_wiedemann_franz_300K_W_per_m_K": 42, "plasma_energy_eV": 5.5, "principal_plasma_energy_eV": [4.3, 5.9, 6.2], "directions_of_principal_plasma_energy": ["at 30° to a", "along b", "at 50° to c"], "root_mean_square_fermi_speed_1e6_m_per_s": 0.55, "states_of_both_spins_at_fermi_level_per_eV_per_atom": 0.37, "electron_phonon_coupling_lambda": 0.5, "transport_electron_phonon_coupling": 0.61, "phonon_energy_below_which_half_of_the_transport_coupling_lies_meV": 38, "phonon_energy_below_which_half_of_the_resistivity_at_77K_lies_meV": 27}, "ground_state": {"method": "r²SCAN", "program": "dft", "energy_above_hull_meV_per_atom": 0, "magnetic_order": "none"}, "notes_on_the_results": {"notes": ["The values aren't for the structure given, but for the one to which it relaxes again in PBEsol, where its volume is 2.1% smaller.", "The density of states is averaged over much less than 0.1 eV, and a mean over that range differs from it.", "In μΩ cm, the resistivity is 1207 times the transport coupling, λ_tr, over the square of the plasma energy in eV, times 0.78 for how fully 300 K excites the phonons, and times 0.94 for the rest: the current favours the states that scatter least, and the bands change within kT of the Fermi level. The rise with temperature and the value at 77 K are by Ziman's formula, which at 77 K lay 10 to 80% above the full Boltzmann equation in our tests.", "The wire is a square one along b, the best of three directions at right angles, whose walls scatter every electron diffusely. Wires in other directions may differ: in our two tests on cubic metals, they gave up to 7% more in NiAl, and about twice as much in ReO₃.", "The mean free path isn't scaled to the converged plasma energy, and its convergence with the mesh for the Fermi surface wasn't checked. With an eighth of the points on the mesh for the Fermi surface, the resistivity comes out 1% lower, and the wire's differs by 1%. The full mesh's density of states is within 3% of the converged one. The phonons' own mesh wasn't refined. At q = (0, 0.5, 0), q = (0, 0.5, 0.5), q = (0.5, 0.5, 0) and q = (0.5, 0.5, −0.5) in the reciprocal axes of the cell that is given, where a distortion would double the primitive cell, the phonons are merely interpolated, so an instability there could be missed."]}, "run_times": {"this_property": ["PBEsol single point (16 atoms, 60 k-points): 8 s on 4 vCPUs (AMD EPYC).", "PBEsol single point (16 atoms, 576 k-points): 10 s on 16 vCPUs (AMD EPYC).", "PBEsol relaxation (16 atoms, 216 k-points, 8 steps): 15 s on 16 vCPUs (AMD EPYC).", "PBEsol DFPT electron–phonon coupling with its ground state, Boltzmann resistivity and Eliashberg equations (16 atoms, 216 k-points, 8-point q-mesh, 4,096-point fine k- and q-mesh): 81 min on 60 vCPUs (Intel Xeon).", "Together these used 82 vCPU-hours."]}}